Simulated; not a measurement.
{"formula": "Ba7BiSb2O2", "space_group": "I4/mmm", "property": "Mössbauer parameters", "of": {"nucleus": "121Sb"}, "method": {"name": "r²SCAN+rVV10", "program": "dft", "known_error": "In our tests its isomer shifts missed 16 measured ones by 0.5 mm/s on average, and its quadrupole couplings missed 83 measured ones of various elements, three of them Sb's, by 10% in the median."}, "notes": ["The parameters are for atoms at rest. Velocities are for the γ ray of 37.13 keV. The coupling is eQVzz, for the ground level's tabulated quadrupole moment Q of −543 mb (Stone, IAEA, INDC(NDS)-0833, 2021).", "The isomer shift is against InSb, from the density at the nucleus by a straight line that is fitted to the measured shifts of 16 sites. In our tests that line put InSb itself at +0.47 mm/s, and not at zero. How well it ranks similar crystals hasn't been tested.", "Spin–orbit coupling is left out, which can move the gradients at and beside Bi and Sb. In our tests it moved some heavy elements' by next to nothing, and Bi's in Bi₂Se₃ by over half."], "values": {"sites": {"Sb": {"isomer_shift_mm_per_s": 1.25, "quadrupole_coupling_mm_per_s": 2.57, "Vzz_1e21_V_per_m2": -5.85, "asymmetry": 0, "Vzz_axis": "along c (towards a neighbouring Ba)"}}}, "structure": {"cell": {"a": 5.334, "c": 28.865}, "sites": [["Ba", "2a", 0, 0, 0], ["Ba", "4e", 0, 0, 0.2009], ["Ba", "8g", 0, 0.5, 0.0964], ["Bi", "2b", 0, 0, 0.5], ["Sb", "4e", 0, 0, 0.3212], ["O", "4e", 0, 0, 0.0946]], "relaxed_in": "r²SCAN+rVV10", "starting_structure": "a calculated one from the Alexandria database"}, "ground_state": {"method": "r²SCAN+rVV10", "program": "dft", "energy_above_hull_meV_per_atom": 17, "magnetic_order": "none"}, "notes_on_the_results": {"notes": ["By Löwdin's projections, Sb's valence shell holds 1.52 s and 3.97 p electrons, of which the p orbital along the axis of Vzz holds 1.34 electrons, and the two across it 1.32 each on average. These counts move charge from anions to cations, so they compare only between sites with like neighbours, and to about 0.03 electron. In our tests an imbalance of under 0.2 electron followed the gradient poorly. In a few test crystals an s electron was worth about −19 mm/s of shift, and a p electron +1.", "The remaining notes are on the crystal's structure and ground state.", "The ground state's Fermi level lies about 0.7 eV above a gap of about 0.8 eV, with 1 electron between them for every 12 atoms."]}, "run_times": {"this_property": ["r²SCAN+rVV10 single point with electric field gradients, 2 runs (12 atoms): 12 s (243 k-points) and 18 s (576 k-points) on 16 vCPUs (AMD EPYC).", "r²SCAN+rVV10 single point (12 atoms, 243 k-points): 15 s on 16 vCPUs (AMD EPYC).", "Together these used 12 vCPU-minutes."]}}